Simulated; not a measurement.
{"formula": "YAuGe", "space_group": "P6_3mc", "property": "Seebeck coefficient against doping and temperature", "of": {"carriers": "holes"}, "method": {"name": "Boltzmann equation at a constant relaxation time, on r²SCAN's bands with spin–orbit coupling", "program": "The DFT code and BoltzTraP2 26.3.1", "known_error": "In our tests on six undoped semimetals at 300 K, it had the wrong sign in four, and missed the measured coefficients by 9 to 177 μV/K. In later tests with the DFT code on ScAs and WSi₂, whose bands overlap by over 1 eV, it had the right signs, and missed their small coefficients by up to 7 μV/K. Our only test on a doped crystal whose bands overlap by over 0.1 eV in r²SCAN was Cu₃SbSe₄, which is really a semiconductor, and there it missed measured coefficients by up to 340 μV/K."}, "notes": ["BoltzTraP2 interpolated the bands from 712 k-points that symmetry leaves distinct, and misses further points near the edges by about 2 meV.", "Each mass is that of one parabolic band with as many holes and the same conductivity or Seebeck coefficient. Those are of the holes alone, and count the undoped crystal's own among them.", "The values without an axis are for grains of all orientations side by side.", "While one sign of carrier conducts, the coefficient depends on how the relaxation time changes with energy, and not on its length. The second set of values has scattering in proportion to the density of states, which in doped crystals missed measurements by more, nearly always falling short, and sometimes had the wrong sign. Among undoped semimetals it had the measured sign in CoSi, NbP, NbAs, TaAs and ScAs, but on r²SCAN's bands not in Fe₂VAl.", "Doping only moves the Fermi level in the static crystal's bands, which is crude at 10²¹ per cm³. Phonon drag and polarons are left out, and whether the crystal can be so doped or so heated isn't calculated."], "caution": "Some of these results are doubtful; see the notes after them.", "values": {"net_doping_per_cm3": [1e+18, 1e+19, 1e+20, 1e+21], "seebeck_coefficient_microvolt_per_K": {"300 K": [-28, -27, -10, 14], "600 K": [-17, -16, -2, 29], "900 K": [-5, -4, 6, 42]}, "seebeck_coefficient_with_scattering_by_density_of_states_microvolt_per_K": {"300 K": [99, 97, 72, -4], "600 K": [62, 61, 50, -6], "900 K": [48, 48, 41, -5]}, "seebeck_coefficient_by_axis_microvolt_per_K": {"a": {"300 K": [-25, -24, -9, 12], "600 K": [-10, -9, 2, 25], "900 K": [3, 4, 12, 38]}, "c": {"300 K": [-44, -42, -19, 20], "600 K": [-47, -45, -23, 40], "900 K": [-38, -36, -19, 57]}}, "conductivity_over_relaxation_time_1e18_per_ohm_m_s": {"300 K": [25, 25, 25, 66], "600 K": [31, 31, 31, 66], "900 K": [38, 38, 38, 66]}, "conductivity_over_relaxation_time_by_axis_1e18_per_ohm_m_s": {"a": {"300 K": [32, 32, 31, 78], "600 K": [38, 38, 38, 77], "900 K": [45, 45, 46, 76]}, "c": {"300 K": [13, 13, 12, 44], "600 K": [17, 17, 17, 44], "900 K": [23, 23, 23, 44]}}, "undoped_seebeck_coefficient_microvolt_per_K": {"300 K": -28, "600 K": -17, "900 K": -5}, "undoped_seebeck_coefficient_with_scattering_by_density_of_states_microvolt_per_K": {"300 K": 99, "600 K": 62, "900 K": 48}, "undoped_seebeck_coefficient_by_axis_microvolt_per_K": {"a": {"300 K": -25, "600 K": -10, "900 K": 3}, "c": {"300 K": -44, "600 K": -48, "900 K": -38}}, "undoped_conductivity_over_relaxation_time_1e18_per_ohm_m_s": {"300 K": 25, "600 K": 31, "900 K": 38}, "undoped_conductivity_over_relaxation_time_by_axis_1e18_per_ohm_m_s": {"a": {"300 K": 32, "600 K": 38, "900 K": 45}, "c": {"300 K": 13, "600 K": 17, "900 K": 23}}, "undoped_carriers_of_each_sign_per_cm3": {"300 K": 1.8e+20, "600 K": 2.5e+20, "900 K": 3.4e+20}, "fermi_level_below_the_valence_band_top_eV": {"300 K": [0.35, 0.35, 0.37, 0.8], "600 K": [0.4, 0.41, 0.42, 0.79], "900 K": [0.46, 0.46, 0.48, 0.78]}, "conductivity_mass_in_electron_masses": {"300 K": [0.25, 0.25, 0.26, 0.42], "600 K": [0.28, 0.28, 0.28, 0.43], "900 K": [0.31, 0.31, 0.32, 0.43]}, "seebeck_mass_in_electron_masses": {"300 K": [0.32, 0.32, 0.33, 0.46], "600 K": [0.34, 0.34, 0.35, 0.48], "900 K": [0.37, 0.37, 0.37, 0.49]}, "highest_power_factor_over_relaxation_time_1e10_W_per_m_K2_s": {"300 K": 1.5, "600 K": 5.4, "900 K": 12}, "doping_at_that_power_factor_per_cm3": {"300 K": 4e+20, "600 K": 1e+21, "900 K": 1e+21}, "seebeck_coefficient_at_that_power_factor_microvolt_per_K": {"300 K": 21, "600 K": 29, "900 K": 42}, "overlap_of_these_bands_eV": 0.35}, "structure": {"cell": {"a": 4.422, "c": 7.414}, "sites": [["Y", "2a", 0, 0, 0], ["Au", "2b", "1/3", "2/3", 0.2163], ["Ge", "2b", "1/3", "2/3", 0.7914]], "relaxed_in": "r²SCAN", "starting_structure": "a measured one from the Crystallography Open Database"}, "ground_state": {"method": "r²SCAN", "program": "dft", "energy_above_hull_meV_per_atom": 0, "magnetic_order": "none"}, "notes_on_the_results": {"notes": ["The undoped crystal's own electrons and holes change the coefficient by 10 μV/K or more up to 10²⁰ per cm³ at 300 K, up to 10²⁰ at 600 K and up to 10²⁰ at 900 K, and the second set's often at heavier doping and lower temperature too. Those values, of which some even have their sign reversed, hang on the overlap, and on giving electrons and holes the same relaxation time. r²SCAN can close a real gap. HSE06 gives these bands no gap.", "The bands have an overlap of 0.35 eV, against an overlap of 0.36 eV without spin–orbit coupling. A narrow gap or an overlap can change much with the method, and these results with it.", "Within 0.3 eV of their top, the valence bands have maxima at a point near k = (0.02, 0, 0) (one valley) and at Γ (one valley, 0.06 eV lower). Here k is in the reciprocal axes of the conventional cell. Valleys with a barrier of under 15 meV between them count as one.", "If the real crystal has a gap, even HSE06 may leave it too narrow or closed, since the structure was relaxed without one, which can move the bonds that set it.", "The undoped values hang on the overlap, and the coefficient above all on the assumption that electrons and holes have the same relaxation time. At 300, 600 and 900 K the two sets disagree even in its sign, so the bands alone don't settle it.", "The highest power factor is sought among the dopings of 10¹⁷ to 10²¹ per cm³ that give the coefficient the carriers' own sign, and leave the Fermi level within 0.5 eV of the overlap. At 600 and 900 K it is still rising at one of those limits. At 300, 600 and 900 K its coefficient is under 100 μV/K in size, so the carriers' own conduction of heat would leave a poor thermoelectric.", "The remaining notes are on the crystal's structure and ground state.", "Learned potentials relaxed some other structures of this formula and put them higher, and DFT didn't calculate them, so one may still be lower.", "Spin–orbit coupling takes the ground state's density of states at the Fermi level from 0.13 to 0.10 per eV per atom."]}, "run_times": {"this_property": ["r²SCAN+SOC single point with band energies, 4 runs (6 atoms, 600 k-points): from 25 s (bands at 36 k-points) to 49 s (bands at 210 k-points) on 16 vCPUs (AMD EPYC), summing to 2.6 min.", "BoltzTraP2, band interpolation and Boltzmann transport (6 atoms, 20 bands, 712 irreducible k-points): 44 s on 4 vCPUs (Intel Xeon).", "BoltzTraP2, band interpolation and search for valleys (6 atoms, 20 bands, 712 irreducible k-points): 36 s on 4 vCPUs (Intel Xeon).", "Together these used 47 vCPU-minutes."]}}